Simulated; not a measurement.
{"formula": "Ti2AlC", "space_group": "P6_3/mmc", "property": "sound speeds, the Debye temperature, and rough estimates of the thermal conductivity", "method": {"name": "Christoffel's equation for sound, starting from the crystal as relaxed in RPBE", "program": "dft", "run_in": "RPBE", "by_quantity": ["Debye temperature, longitudinal speed of sound, transverse speed of sound: RPBE, from the elastic constants"], "in_general": "The elastic constants, from strained cells in the ground state's own method, give the speeds and the Debye temperature. Cahill's model gives the conductivity of a glass, and Slack's formula a rough one for the crystal, with no scattering calculated and the anharmonicity guessed from Poisson's ratio. In our test on 51 measured crystals, with r²SCAN's elastic constants, Slack's was typically off by a factor of 2.6, either way. The ground state's own program gives the stresses. Our own scripts fit the elastic constants to them, and apply the published formulas."}, "values": {"longitudinal_sound_speed_of_a_polycrystal_in_km/s": 8.41, "shear_sound_speed_of_a_polycrystal_in_km/s": 5.29, "Debye_mean_of_the_sound_speeds_in_km/s": 5.82, "highest_sound_speed_in_any_direction_in_km/s": 8.62, "lowest_sound_speed_in_any_direction_in_km/s": 5.16, "acoustic_impedance_of_a_polycrystal_in_MRayl": 33.0, "Debye_temperature_from_the_elastic_constants_in_K": 715, "least_lattice_thermal_conductivity_at_300_K_by_Cahill's_model_in_W/(m_K)": 1.35, "lattice_thermal_conductivity_at_300_K_by_Slack's_formula_in_W/(m_K)": null}, "structure": {"cell": {"a": 3.086, "c": 13.845}, "sites": [["Ti", "4f", "1/3", "2/3", 0.583], ["Al", "2c", "1/3", "2/3", 0.25], ["C", "2a", 0, 0, 0]], "relaxed_in": "RPBE", "starting_structure": "a calculated one from the Materials Project"}, "notes_on_the_results": {"notes": ["Sound, from the elastic constants by the DFT code's RPBE: in a polycrystal 8.41 km/s lengthwise and 5.29 in shear, from a bulk modulus of 131 GPa, a shear modulus of 110 GPa and a density of 3.92 g/cm³. Its acoustic impedance is 33.0 MRayl.", "The three waves' speeds in km/s are 8.62, 5.45 and 5.16 along a; 8.14, 5.16 and 5.16 along c. Over all directions they range from 5.16 to 8.62.", "Debye temperature: 715 K, from a mean speed of 5.82 km/s, which is over the single crystal's directions and weights the slowest waves most.", "Cahill's model gives 1.35 W/(m K) at 300 K for the conductivity that its lattice would have as a glass, which is roughly the least that it could have.", "In RPBE it is a metal, whose electrons carry and scatter heat, so Slack's estimate is left out."]}, "run_times": {"this_calculation": ["RPBE relaxation in a fixed cell for the elastic constants, 4 runs (8 atoms, 2,420 k-points): from 8 s (3 steps) to 39 s (5 steps) on 16 vCPUs, summing to 88 s."]}}